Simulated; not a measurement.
{"material": "amorphous SiO₂/largely crystalline HfO₂ with an oxide layer of 50% La and 50% Pr", "family": "dipole layers between amorphous silica and largely crystalline hafnia", "design": {"dopant": "Pr", "codopant": "La", "share": 50}, "added_cations_1e14_per_cm2": {"La": 3.63, "Pr": 3.63}, "method": "Learned potentials made this structure. NEP89 quenched the two films, and PET-MAD relaxed them, and then, with every mass set to 25 u, melted the middle of the stack at 5000 K, held it at 3200 K for 4.5 ps, cooled it to 1400 K in 9 ps and then to 100 K, and relaxed it. r²SCAN in our DFT code at 500 eV (PAW, Γ point, dipole correction) then relaxed it for up to 12 steps, towards 0.12 eV/Å. Atoms tagged 0 stayed where the potentials put them, and those tagged 2 moved as one body. The undoped stacks' and crystalline oxides' values were calculated beforehand in our DFT code, with the same PAW files. A threshold shift is the vacuum step of a blank, which is the same stack with a layer of HfO₂, less this stack's. The learned potential is poor for open 4f shells, so it melted La in place of Pr, and only the DFT relaxation tells the two apart. There Pr is trivalent, with its 4f electrons held in the core, so their levels are left out of the gap.", "check_against_measurements": "This method missed its check: for six elements, differences between mean shifts were 0.32 V off, where 0.25 was allowed and predicting no change gives 0.44. That supports a large change's direction, and not its size. The other quantities are unchecked. No measured shift was compared for Pr.", "limits": "There is no silicon channel, gate metal or fixed charge, and the layer was put at the interface by hand. The potentials have no explicit long-range electrostatics. PET-MAD's energies favour large dipoles more than r²SCAN's do, so it probably exaggerates differences between layers. The slab's free faces can set its gap. The melt's height is fixed by an assumed volume for each oxide, which the added thickness mostly repeats.", "note": "This is one small glass. Its step scatters from glass to glass by 0.6 to 1.2 V, depending on the layer, so only the mean of many is a prediction. A state's shares are as our DFT code divides it among the atoms, and another division would give other shares.", "caution": "Some of these results are doubtful; see the notes after them.", "zero_of_the_shifts": "The blank only adds HfO₂ to HfO₂, which should shift nothing, yet its vacuum step lies 0.26 ± 0.05 V from that of the stack with no layer, for an unknown cause. So the zero of these shifts is unsure by about that much, and those from the blank were mostly more negative than the measured ones.", "threshold_shift_of_all_cells_V": {"mean": -0.665, "standard_error": 0.074, "cells": 126, "mean_from_the_stack_with_no_layer": -0.4}, "r2SCAN": {"vacuum_step_hafnia_less_silica_eV": -0.173, "slab_gap_eV": 3.99, "highest_filled_state_shares": {"O": 0.94, "Si": 0.0, "Hf": 0.04, "La": 0.01, "Pr": 0.01}, "lowest_empty_state_shares": {"O": 0.55, "Si": 0.18, "Hf": 0.01, "La": 0.24, "Pr": 0.03}, "threshold_shift_V": -1.618, "largest_force_left_eV_per_angstrom": 0.286, "dopants": {"La": {"effective_coordination_number": 5.39, "oxygen_bond_angstrom": 2.446, "share_of_its_oxygens_on_Si": 0.45, "share_of_its_oxygens_on_Hf": 0.55}, "Pr": {"effective_coordination_number": 5.65, "oxygen_bond_angstrom": 2.438, "share_of_its_oxygens_on_Si": 0.62, "share_of_its_oxygens_on_Hf": 0.33}}, "Si_O_Si_bridges": 41, "oxygens_on_one_Si": 14, "O_O_bonds": 0}, "structure_from_the_learned_potentials": {"cell_angstrom": [10.5, 10.5, 29.0], "elements": "O O Si O Si O Si O O O O Si O Si O O Si O O O O O O Si O O O O Si O O O Si Si Si O O Si O O Si O Si O O Si Si O O Si O Si Si O Si Si O O O O O O O O O O O Si O O Si Si Hf O O Hf O Hf Hf O O O O O O Hf O Hf O O O O O Hf Hf O Hf Hf O O Hf Hf O O Hf Hf Hf O O Hf O Hf O O O O O O Hf Hf O O O Hf O Hf O O O O O O O O O O O O Hf O O O Hf Hf La O Pr O La La O O Pr O O O La O O Pr O Pr O O", "tags": "11100011000100101010111111001111011110100100110001010000101110011011010122222211221222221121222212211121121121211122221212121121112111112112112111111111111111111111", "positions_angstrom": [[6.867, 3.21, 10.811], [3.216, 5.914, 9.74], [1.32, 8.37, 11.173], [10.055, 2.446, 8.957], [4.059, 4.326, 6.007], [10.076, 6.903, 7.799], [4.703, 6.362, 10.404], [6.136, 0.995, 12.083], [9.13, 8.247, 5.92], [6.52, 6.773, 7.762], [8.006, 0.011, 5.852], [3.492, 2.241, 13.494], [5.602, 4.932, 5.941], [1.937, 6.441, 5.699], [1.155, 7.591, 9.743], [5.473, 0.71, 6.59], [9.887, 6.639, 13.81], [7.048, 4.171, 7.994], [9.403, 6.936, 12.211], [9.766, 10.467, 7.705], [8.859, 0.402, 10.133], [5.387, 7.789, 9.804], [4.016, 0.823, 10.299], [3.952, 1.952, 9.16], [5.39, 2.518, 8.773], [8.104, 9.293, 12.026], [3.003, 5.303, 5.161], [2.064, 6.485, 7.325], [9.303, 10.342, 11.583], [9.564, 1.014, 12.594], [1.265, 4.17, 8.872], [4.322, 6.396, 11.947], [3.913, 1.186, 6.434], [8.088, 7.681, 11.626], [6.283, 3.75, 9.373], [4.246, 1.368, 14.638], [1.643, 7.309, 12.301], [9.46, 9.825, 6.215], [5.6, 5.128, 9.847], [7.665, 1.368, 8.047], [1.809, 9.397, 5.957], [7.962, 7.732, 9.942], [6.841, 5.403, 6.939], [6.835, 9.361, 7.966], [6.748, 7.197, 12.341], [0.793, 2.917, 9.874], [6.793, 7.977, 8.821], [0.389, 10.054, 5.431], [3.007, 0.001, 5.724], [4.7, 10.298, 14.925], [3.948, 2.685, 5.715], [2.817, 4.598, 8.894], [1.074, 7.456, 8.16], [0.328, 6.162, 5.394], [9.141, 1.09, 8.721], [9.542, 6.713, 6.272], [4.369, 10.036, 16.476], [3.537, 4.511, 7.488], [2.719, 1.152, 12.542], [6.212, 10.099, 14.456], [0.61, 3.636, 11.294], [3.166, 1.264, 7.879], [1.465, 8.93, 7.52], [1.488, 1.424, 10.18], [3.303, 3.306, 9.824], [2.218, 7.992, 5.195], [0.261, 7.713, 14.692], [6.156, 2.568, 12.205], [8.254, 5.712, 6.159], [0.063, 9.35, 11.395], [6.946, 0.243, 7.096], [2.576, 0.586, 11.053], [9.822, 8.882, 23.401], [2.818, 2.385, 21.833], [8.067, 4.789, 23.828], [8.071, 0.975, 22.313], [9.817, 2.387, 21.83], [4.569, 0.975, 22.316], [4.316, 4.863, 17.277], [10.263, 1.423, 18.034], [2.819, 7.633, 21.816], [1.07, 10.027, 23.833], [5.919, 9.43, 18.89], [8.073, 10.031, 23.834], [9.821, 5.105, 22.014], [6.321, 8.884, 23.405], [6.319, 10.36, 22.024], [1.072, 6.22, 22.296], [8.272, 1.201, 20.146], [6.118, 4.905, 18.497], [4.567, 10.03, 23.839], [7.988, 8.838, 20.097], [9.825, 7.633, 21.813], [2.821, 3.638, 23.414], [6.32, 3.641, 23.409], [8.068, 2.345, 23.785], [2.699, 2.511, 19.77], [9.819, 3.639, 23.412], [9.822, 10.359, 22.018], [4.578, 6.851, 20.07], [4.496, 0.259, 18.335], [8.143, 5.22, 17.983], [4.572, 2.343, 23.79], [2.382, 3.252, 14.055], [6.491, 7.506, 19.565], [1.07, 0.974, 22.312], [9.832, 2.604, 19.593], [1.062, 6.38, 20.168], [1.07, 7.584, 23.772], [9.723, 7.814, 19.714], [1.071, 4.783, 23.83], [1.01, 5.279, 18.407], [1.102, 3.755, 19.805], [3.11, 9.423, 18.846], [6.32, 5.106, 22.008], [8.073, 7.591, 23.767], [6.316, 2.386, 21.829], [2.822, 5.103, 22.016], [2.719, 7.685, 19.714], [8.071, 6.224, 22.294], [9.951, 6.614, 17.996], [4.572, 4.787, 23.83], [8.128, 6.315, 20.132], [2.82, 8.882, 23.404], [1.056, 1.177, 20.222], [7.771, 10.388, 18.743], [1.066, 2.34, 23.786], [7.694, 4.496, 16.221], [0.971, 8.858, 19.916], [7.878, 0.02, 16.752], [6.322, 7.636, 21.815], [2.288, 4.229, 17.194], [4.158, 3.775, 19.26], [9.608, 9.382, 18.35], [2.658, 1.376, 18.08], [5.176, 3.723, 16.013], [4.574, 7.59, 23.767], [6.224, 1.637, 18.217], [6.088, 3.064, 19.639], [2.82, 10.358, 22.02], [8.045, 3.651, 19.461], [4.499, 1.334, 20.171], [4.571, 6.222, 22.295], [1.054, 10.332, 18.504], [2.513, 8.076, 15.744], [0.177, 5.222, 13.715], [5.497, 9.301, 12.263], [1.196, 9.683, 16.611], [7.205, 2.108, 15.785], [2.239, 5.15, 12.369], [4.588, 3.096, 12.568], [8.462, 6.657, 14.637], [6.301, 5.56, 14.615], [9.488, 2.447, 15.128], [9.981, 4.03, 17.863], [2.473, 6.734, 17.946], [0.93, 2.514, 16.194], [7.374, 7.206, 17.734], [4.51, 6.366, 15.959], [9.443, 3.215, 13.001], [3.805, 9.237, 14.068], [9.013, 8.527, 16.188], [7.026, 3.233, 13.434], [2.545, 9.471, 11.052]]}, "structure_after_r2SCAN": {"cell_angstrom": [10.5, 10.5, 29.0], "elements": "O O Si O Si O Si O O O O Si O Si O O Si O O O O O O Si O O O O Si O O O Si Si Si O O Si O O Si O Si O O Si Si O O Si O Si Si O Si Si O O O O O O O O O O O Si O O Si Si Hf O O Hf O Hf Hf O O O O O O Hf O Hf O O O O O Hf Hf O Hf Hf O O Hf Hf O O Hf Hf Hf O O Hf O Hf O O O O O O Hf Hf O O O Hf O Hf O O O O O O O O O O O O Hf O O O Hf Hf La O Pr O La La O O Pr O O O La O O Pr O Pr O O", "tags": "11100011000100101010111111001111011110100100110001010000101110011011010122222211221222221121222212211121121121211122221212121121112111112112112111111111111111111111", "positions_angstrom": [[6.935, 3.167, 10.697], [3.229, 5.936, 9.738], [1.343, 8.407, 11.151], [10.055, 2.446, 8.957], [4.059, 4.326, 6.007], [10.076, 6.903, 7.799], [4.715, 6.33, 10.424], [6.319, 1.097, 12.13], [9.13, 8.247, 5.92], [6.52, 6.773, 7.762], [8.006, 0.011, 5.852], [3.546, 2.231, 13.386], [5.602, 4.932, 5.941], [1.937, 6.441, 5.699], [1.137, 7.586, 9.748], [5.473, 0.71, 6.59], [9.713, 6.731, 13.724], [7.048, 4.171, 7.994], [9.371, 6.91, 12.061], [9.766, 10.467, 7.705], [8.853, 0.373, 10.109], [5.374, 7.772, 9.794], [4.051, 0.854, 10.315], [3.935, 1.969, 9.155], [5.368, 2.526, 8.732], [8.164, 9.332, 12.029], [3.003, 5.303, 5.161], [2.064, 6.485, 7.325], [9.346, 10.405, 11.575], [9.602, 1.137, 12.506], [1.269, 4.179, 8.822], [4.359, 6.252, 11.982], [3.913, 1.186, 6.434], [8.094, 7.747, 11.547], [6.272, 3.738, 9.33], [4.559, 1.412, 14.393], [1.704, 7.407, 12.327], [9.46, 9.825, 6.215], [5.615, 5.117, 9.851], [7.665, 1.368, 8.047], [1.809, 9.397, 5.957], [8.0, 7.804, 9.88], [6.841, 5.403, 6.939], [6.835, 9.361, 7.966], [6.685, 7.311, 12.142], [0.808, 2.94, 9.846], [6.793, 7.977, 8.821], [0.389, 10.054, 5.431], [3.007, 0.001, 5.724], [4.794, 10.255, 14.718], [3.948, 2.685, 5.715], [2.813, 4.62, 8.89], [1.074, 7.456, 8.16], [0.328, 6.162, 5.394], [9.141, 1.09, 8.721], [9.542, 6.713, 6.272], [4.176, 10.13, 16.176], [3.537, 4.511, 7.488], [2.684, 1.129, 12.524], [6.244, 9.67, 14.346], [0.633, 3.686, 11.254], [3.166, 1.264, 7.879], [1.465, 8.93, 7.52], [1.521, 1.452, 10.136], [3.297, 3.327, 9.8], [2.218, 7.992, 5.195], [-0.004, 7.917, 14.501], [6.118, 2.656, 12.09], [8.254, 5.712, 6.159], [0.122, 9.423, 11.397], [6.946, 0.243, 7.096], [2.578, 0.591, 11.023], [9.48, 9.352, 22.956], [2.477, 2.855, 21.387], [7.726, 5.259, 23.382], [7.729, 1.445, 21.867], [9.475, 2.857, 21.384], [4.228, 1.445, 21.87], [3.99, 5.281, 16.836], [9.9, 1.855, 17.624], [2.477, 8.103, 21.371], [0.728, 10.497, 23.388], [5.58, 9.899, 18.552], [7.732, 10.501, 23.388], [9.479, 5.576, 21.568], [5.979, 9.354, 22.96], [5.977, 10.83, 21.578], [0.73, 6.69, 21.85], [7.949, 1.652, 19.718], [5.764, 5.398, 18.093], [4.225, 10.5, 23.393], [7.672, 9.281, 19.67], [9.484, 8.103, 21.368], [2.479, 4.108, 22.969], [5.978, 4.112, 22.964], [7.726, 2.815, 23.34], [2.367, 2.949, 19.333], [9.477, 4.109, 22.966], [9.48, 10.83, 21.572], [4.229, 7.315, 19.638], [4.169, 0.694, 17.913], [7.824, 5.673, 17.62], [4.23, 2.813, 23.344], [2.448, 3.24, 13.968], [6.129, 7.971, 19.133], [0.728, 1.444, 21.866], [9.502, 3.063, 19.166], [0.732, 6.83, 19.721], [0.728, 8.055, 23.326], [9.384, 8.26, 19.252], [0.729, 5.253, 23.384], [0.674, 5.736, 17.963], [0.791, 4.208, 19.352], [2.775, 9.935, 18.524], [5.978, 5.576, 21.562], [7.731, 8.061, 23.322], [5.974, 2.856, 21.384], [2.48, 5.573, 21.57], [2.379, 8.152, 19.277], [7.729, 6.694, 21.848], [9.585, 7.03, 17.576], [4.23, 5.257, 23.384], [7.777, 6.772, 19.686], [2.478, 9.352, 22.958], [0.729, 1.635, 19.771], [7.45, 10.82, 18.348], [0.724, 2.81, 23.341], [7.342, 4.906, 15.907], [0.612, 9.302, 19.462], [7.433, 0.46, 16.362], [5.98, 8.106, 21.37], [1.958, 4.704, 16.738], [3.804, 4.237, 18.821], [9.264, 9.796, 17.844], [2.361, 1.841, 17.614], [4.831, 4.126, 15.576], [4.232, 8.06, 23.322], [5.863, 2.107, 17.823], [5.728, 3.537, 19.23], [2.478, 10.828, 21.575], [7.689, 4.093, 19.041], [4.152, 1.79, 19.738], [4.229, 6.692, 21.849], [0.704, 10.762, 18.052], [2.207, 8.478, 15.299], [0.027, 5.303, 13.688], [5.523, 9.439, 12.024], [1.033, 10.24, 16.168], [6.945, 2.614, 15.549], [2.174, 5.18, 12.468], [4.517, 3.052, 12.314], [8.228, 6.842, 14.38], [6.004, 5.922, 14.211], [9.209, 2.801, 14.796], [9.641, 4.464, 17.484], [2.135, 7.22, 17.5], [0.676, 2.886, 15.839], [7.018, 7.696, 17.282], [4.146, 6.74, 15.475], [9.215, 3.384, 12.687], [3.848, 9.438, 13.677], [8.434, 8.905, 15.714], [6.86, 3.59, 13.2], [2.578, 9.48, 10.922]]}, "notes_on_the_results": {"known_limit": "Where our DFT code holds a lanthanide's 4f shell in the core, it uses pslibrary's PAW files with an added f projector. That projector was set by agreement with VASP, so a repeat in VASP isn't wholly independent. "}, "run_times": ["melt and quench of 2 cells with the learned potential PET-MAD, 64 runs (164 atoms): 2,612 to 6,873 s each on 4 vCPUs (AMD EPYC, Intel Xeon).", "r²SCAN relaxation in our DFT code, 126 runs (164 atoms): 172 to 1,145 s each on 16 vCPUs (AMD EPYC, Intel Xeon).", "HSE06 single point in our DFT code, 4 runs (164 atoms): 485 to 807 s each on 16 vCPUs (AMD EPYC, Intel Xeon)."]}